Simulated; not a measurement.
{"formula": "MgIn2SnAs4", "space_group": "I-42m", "property": "point defect", "of": {"defect": "In on Mg's site"}, "method": {"name": "HSE06 supercell at one k-point, with the atoms held where r²SCAN+rVV10 left them after a search in PBEsol, and corrected for its size", "program": "VASP 6.6.1, with our DFT code for the band gap and the permittivities, and pydefect 0.10.1 for the correction", "known_error": "This sort of defect wasn't checked systematically, but donors' levels deeper than 0.1 eV were 0.3 eV from measured ones on average, and anion vacancies' 0.5 eV."}, "notes": ["Charges from +1 to −1 were calculated, in a supercell of 48 atoms whose images lie 11.3 Å apart. There, at one mean-value k-point, away from Γ, VASP relaxed ten defect structures with PBEsol, and then, with r²SCAN+rVV10, the best at each charge that the defect held. A relaxation stops, often at its first step in the second functional, once it is predicted to gain under 4 meV more in the first or 8 meV in the second, and that gain is counted. One that runs out of steps may have up to 50 meV left. The size correction (after Kumagai and Oba) uses a static permittivity of 13.5 to 13.7 by axis.", "Only the nearest neighbours are listed, so longer bonds may be left out.", "A shallow level's depth isn't the hybrid's own, since the model takes its mass and permittivity from the study in r²SCAN."], "caution": "Some of these results are doubtful; see the notes after them.", "values": {"host_band_gap_eV": 0.92, "stable_charges": [1, 0], "transition_levels": [{"charges": "+1/0", "above_valence_band_eV": 0.92, "below_conduction_band_eV": 0.0, "kind": "shallow donor"}]}, "structure": {"cell": {"a": 6.075, "c": 12.02}, "sites": [["Mg", "2a", 0, 0, 0], ["In", "4d", 0, 0.5, 0.25], ["Sn", "2b", 0, 0, 0.5], ["As", "8i", 0.2493, 0.2493, 0.1229]], "relaxed_in": "r²SCAN+rVV10", "starting_structure": "a calculated one, made by putting other elements into a structure from the Materials Project or the Crystallography Open Database and relaxing it with the learned potential PET-OMat"}, "ground_state": {"method": "r²SCAN+rVV10", "program": "our DFT code", "energy_above_hull_meV_per_atom": 0, "magnetic_order": "none"}, "notes_on_the_results": {"notes": ["VASP then ran HSE06 on two of the defect's structures and on the perfect cell, with the atoms held. Those are the states that were stable in r²SCAN or might become so, and the hybrid hasn't tested any other charge. The valence-band top is the perfect cell's highest level, moved by r²SCAN's step from its k-point to the true top, and the gap of 0.9 eV is HSE06's by our DFT code. These values leave out spin–orbit coupling, which narrows the ground state's gap by 0.10 eV.", "As the Fermi level rises through the gap, the defect's charge goes from +1 to 0. (+1/0) is shallow: no deeper state of its electron was found, and a hydrogen-like model with a calculated band mass of 0.077 free-electron masses binds it by under 0.01 eV. No negative state was found to be stable in the gap.", "Counting from the valence-band top, the study from r²SCAN+rVV10's energies, in the same gap, has (+1/0) shallow, under 0.01 eV from the conduction-band bottom by a hydrogen-like model.", "At a charge of +1, it has 4 As at 2.65 Å, where Mg had 4 As at 2.60 Å.", "At a charge of −1 the extra electrons spread widely from each of the search's usual starting structures that settled in PBEsol, whose conduction band lies too low. So four distorted starting structures were relaxed again at a k-point where that band lies 0.29 eV higher. The lowest structure that kept those electrons localised gave no such state back at the usual k-point, with its atoms held. A DX centre isn't ruled out.", "The remaining notes are on the crystal's structure and ground state.", "At its size, the gap in r²SCAN+rVV10 is typically 20 to 40% too narrow, by our tests, and can be under half the real one."]}, "run_times": {"this_property": ["Our DFT code, r²SCAN single point, 2 runs (8 atoms): 7 s (75 k-points) and 7 s (200 k-points) on 4 vCPUs.", "Our DFT code, r²SCAN single point with band energies, 3 runs (8 atoms): from 8 s (5×5×5 k-mesh, bands at 3 k-points) to 20 s (5×5×5 k-mesh, bands at 70 k-points) on 4 vCPUs, summing to 36 s.", "Our DFT code, HSE06 single point (8 atoms, 75 k-points): 20 s on 16 vCPUs (AMD EPYC).", "Our DFT code, r²SCAN DFPT Γ-point phonons, permittivity and Born charges with their ground state (8 atoms, 200 k-points, further k-points of its own for the field's response): 6 s on one H100 GPU.", "pydefect, finite-size charge corrections, 13 runs: 2 to 3 s each on 4 vCPUs (AMD EPYC), summing to 28 s.", "Its runs, timed or not, include those on the perfect crystal, and the semilocal search for the defect's structures."]}}